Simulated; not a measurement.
{"material": "amorphous Hf₅₁Al₄₉ oxynitride with 14% N", "nominal_atomic_percent": {"Al": 18.56, "Hf": 19.32, "N": 8.7, "O": 53.43}, "how_its_cells_were_made": "The learned potential PET-MAD-S 1.6 cooled 6 melts of about 102 atoms (starting temperature 4100 to 4400 K) at 90 to 97 K/ps, with its pressure corrected to DFT's, to 45% of their starting temperature, and then to 300 K in a few ps. VASP, in r²SCAN+rVV10 without spin, then relaxed each glass's atoms and volume at 0 K. Springs kept the hot anions from pairing. So fast a quench leaves more disorder than a real glass has, and the composition may really crystallise or unmix.", "cell": "Number 2 of 6. One cell's values scatter about the glass's.", "atoms_in_the_cell": {"Al": 19, "Hf": 20, "N": 9, "O": 55}, "structure": {"method": "A learned potential's quench, last relaxed in r²SCAN+rVV10 by our DFT code.", "cubic_cell_side_angstrom": 10.652, "positions_angstrom": {"Al": [[9.89, 8.51, 4.49], [6.83, 0.36, 9.11], [10.29, 6.3, 10.64], [2.41, 6.06, 10.09], [4.64, 3.01, 9.5], [0.18, 3.84, 9.58], [8.47, 1.76, 6.97], [0.69, 1.81, 7.98], [3.19, 7.61, 5.16], [6.16, 7.53, 3.68], [9.41, 10.13, 8.19], [0.54, 0.1, 6.0], [8.95, 5.99, 2.87], [2.47, 4.08, 7.59], [7.26, 3.46, 1.95], [4.77, 9.02, 8.81], [8.61, 7.24, 8.71], [5.78, 6.16, 9.1], [3.32, 6.78, 7.55]], "Hf": [[1.08, 0.08, 2.64], [0.38, 5.41, 5.3], [7.44, 5.58, 6.24], [7.52, 10.58, 2.99], [1.58, 7.48, 2.21], [1.18, 3.93, 1.97], [9.51, 2.52, 3.68], [7.62, 4.03, 9.64], [1.77, 9.36, 10.33], [9.44, 1.16, 0.52], [4.89, 5.34, 1.44], [0.84, 7.96, 7.54], [4.0, 2.42, 2.15], [4.29, 4.75, 4.58], [4.13, 9.87, 3.0], [7.09, 8.26, 0.76], [6.82, 9.47, 6.1], [3.89, 0.88, 7.58], [2.11, 2.23, 4.74], [6.15, 2.33, 4.85]], "N": [[1.2, 4.86, 0.0], [10.01, 0.88, 7.17], [0.14, 8.99, 5.97], [1.99, 1.13, 6.7], [6.09, 4.3, 5.46], [2.01, 2.02, 2.37], [2.6, 9.26, 1.75], [0.56, 3.75, 4.09], [7.39, 5.98, 8.26]], "O": [[1.48, 6.07, 6.86], [8.37, 9.45, 4.48], [4.01, 6.23, 5.94], [3.22, 5.32, 8.62], [2.34, 7.58, 9.1], [9.3, 4.97, 6.12], [8.56, 0.29, 9.53], [0.37, 9.56, 8.81], [1.96, 6.79, 4.13], [8.01, 10.04, 1.14], [0.34, 1.06, 4.49], [7.61, 7.08, 2.54], [6.07, 8.95, 2.51], [0.79, 3.61, 7.89], [3.28, 2.69, 8.45], [8.4, 8.7, 7.71], [3.15, 4.46, 2.71], [0.76, 7.72, 0.37], [6.21, 9.42, 9.77], [7.39, 0.36, 7.33], [2.75, 8.3, 6.7], [10.15, 2.86, 1.65], [4.1, 2.53, 4.24], [4.85, 7.36, 8.28], [5.62, 3.67, 2.72], [6.81, 4.78, 0.83], [4.51, 8.43, 4.37], [9.54, 0.66, 2.62], [7.42, 1.95, 3.01], [10.3, 6.81, 8.73], [8.64, 7.37, 10.52], [3.39, 10.07, 9.24], [0.07, 2.07, 9.69], [6.85, 7.41, 5.38], [0.26, 8.85, 3.07], [10.44, 5.99, 1.89], [8.23, 2.21, 5.31], [6.17, 0.06, 4.64], [5.1, 6.19, 3.25], [0.56, 0.03, 0.65], [5.65, 6.88, 0.1], [5.46, 1.46, 9.23], [5.61, 4.39, 9.13], [5.05, 0.74, 2.1], [9.71, 6.73, 4.33], [8.05, 2.94, 8.12], [8.43, 4.31, 3.09], [7.8, 2.49, 0.43], [4.17, 3.51, 0.46], [2.69, 3.93, 5.83], [5.14, 9.79, 7.25], [9.39, 4.77, 10.04], [3.16, 6.48, 1.0], [2.71, 0.12, 4.07], [5.15, 1.76, 6.45]]}}, "density": {"method": "The volume that VASP's r²SCAN+rVV10 gave after the learned potential's quench.", "known_error": "It was 4% from the measured density (root mean square) in 45 oxide glasses and dense films.", "g_per_cm3": 6.99}, "thermal_conductivity": {"method": "Calculated by the harmonic theory of Allen and Feldman, in r²SCAN+rVV10 without spin, by our plane-wave PAW DFT code. That relaxed the cell's atoms again at its volume, to 0.003 eV/Å, and found its force constants by perturbation theory, at 500 eV and Γ. They were interpolated to 4×4×4 wavevectors, with the long-ranged forces of the Born charges. A mode's diffusivity sums its couplings to the others by the heat flux, and we gave that sum's delta function a Gaussian's standard deviation of 1.3 meV, which is four spacings of the lower half of the modes. The modes have Bose–Einstein statistics, and the structure is frozen at every temperature. Anharmonicity, the long free paths of sound waves, any electrons' heat and a film's interfaces are left out.", "known_error": "It usually reads low, and it failed its check on films. For about 55 bulk oxide glasses at room temperature, it gave a median 0.8 of the measured value, and 0.65 to 1.1 for eight in ten. About a quarter of those were measured as diffusivities, which we multiplied by our own heat capacities. For 19 oxide and nitride films the median was 0.8 too, but that range was 0.5 to 1.6, and it predicted the changes between one laboratory's films no better than assuming none. In–Zn and In–Ga–Zn oxides read 0.45 to 0.75, and no oxide of Hf or Zr could be checked. Other temperatures are nearly unchecked, and the cold values can be much lower still, as Si₃N₄'s was at 100 K.", "at_300_k_w_per_m_k": 0.926, "along_x_y_and_z_at_300_k_w_per_m_k": [0.899, 1.03, 0.849], "by_temperature_w_per_m_k": {"100 K": 0.384, "150 K": 0.576, "200 K": 0.727, "250 K": 0.841, "300 K": 0.926, "400 K": 1.04, "500 K": 1.1, "600 K": 1.14}}, "dielectric_response": {"method": "Perturbation theory in r²SCAN+rVV10 by our DFT code, on a shifted 2×2×2 mesh, with the ions' part from the harmonic modes at Γ. One soft mode can dominate that part in a cell.", "known_error": "These weren't themselves checked against measurements. In 356 oxide cells both constants were a median 2% above those of a method in VASP, whose static constant erred by about 25% against measured oxides. That one was 1.6 to 1.8 times too high for five of nine films with much La or Zr, and only 0.4 to 0.6 of the four highest measured constants, those of Nb₂O₅, SrTa₂O₆, LaLuO₃ and a bismuth borate.", "electronic_dielectric_constant": 4.03, "static_dielectric_constant": 15.3, "mean_born_charges_e": {"Al": 2.93, "Hf": 4.73, "N": -2.75, "O": -2.28}}, "run_times": ["r²SCAN+rVV10 relaxation, perturbation theory with a field and Allen–Feldman sums in our DFT code (103 atoms): 742 s on 16 vCPUs (AMD EPYC)."]}